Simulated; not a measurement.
{"formula": "Cd2GeP4", "space_group": "Pnma", "property": "surface energy and band edges", "of": {"face": "(1 0 1)", "termination": "2 Cd, with P at 0.12 Å beneath it as cut"}, "method": {"name": "r²SCAN on a slab, with HSE06 for the band edges that are marked so", "program": "dft", "known_error": "In our tests on ten faces, ionisation energies were on average 0.4 eV off in HSE06 and 0.8 in r²SCAN, and up to 1.1 and 1.7 too low (MgO), and seven faces' affinities 0.3 and 0.4 eV off on average, and up to 0.9 and 1.2; the surface energy is untested."}, "notes": ["The band edges are the crystal's own, and leave out the face's states in the gap.", "The cut breaks 12.0 Cd–P (2.60 to 2.67 Å) bonds per nm², for the two new faces together.", "The slab is bare and stoichiometric. A learned potential (PET-OMat) chose its cut and starting positions, from which r²SCAN relaxed it, with its middle held. A reconstruction may have been missed."], "caution": "Some of these results are doubtful; see the notes after them.", "structure": {"cell": {"a": 7.056, "b": 7.043, "c": 12.35}, "sites": [["Cd", "8d", 0.0914, 0.0185, 0.1331], ["Ge", "4c", 0.418, 0.25, 0.9206], ["P", "4c", 0.0959, 0.25, 0.4168], ["P", "4c", 0.0992, 0.25, 0.9621], ["P", "8d", 0.0433, 0.5151, 0.6708]], "relaxed_in": "r²SCAN", "starting_structure": "a guess, made by putting other elements into another crystal's structure, and relaxing or resizing it with learned potentials", "slab": {"atoms": 84, "thickness_A": 18.4, "surface_cell": {"a": 7.04, "b": 14.22, "gamma": 90.0}}}, "values": {"surface_energy_J_per_m2": 0.63, "ionisation_energy_eV": 4.75, "electron_affinity_eV": 3.89, "ionisation_energy_hse06_eV": 4.93, "electron_affinity_hse06_eV": 3.67, "gap_at_face_eV": 0.45, "empty_surface_states_below_conduction_bottom_eV": 0.41, "tensile_surface_stress_averaged_over_directions_N_per_m": 0.6, "outer_atoms_move_out_from_slab_middle_A": {"Cd": -0.97}}, "ground_state": {"method": "r²SCAN", "program": "dft", "energy_above_hull_meV_per_atom": 31, "magnetic_order": "none"}, "notes_on_the_results": {"notes": ["Relaxing moves Cd atoms by up to 1.1 Å, so the values are of a face that has rearranged, and may no longer end as it was cut.", "The remaining notes are on the crystal's structure and ground state.", "At its size, the gap in r²SCAN is typically 20 to 40% too narrow, by our tests, and can be under half the real one."]}, "run_times": {"this_property": ["The learned potential PET-OMat, first guess at the structure, which DFT may not use (28 atoms): 16 s on 4 vCPUs (AMD EPYC).", "The learned potential PET-OMat, screening and relaxations of candidate slabs, 3 runs (at most 128 atoms): from 73 s (1 face) to 5.8 min (12 faces) on 16 vCPUs, summing to 11 min.", "r²SCAN relaxation in a fixed cell, 7 runs (cell with vacuum): from 27 s (56 atoms, 8 k-points, 6 steps) to 2.2 min (84 atoms, 8 k-points, 7 steps) on 16 vCPUs, summing to 9.3 min.", "r²SCAN single point, 4 runs (28 atoms): from 13 s (9 k-points, cell with vacuum) to 29 s (48 k-points) on 4 vCPUs (AMD EPYC), summing to 90 s.", "r²SCAN single point, 8 runs: from 25 s (56 atoms, 16 k-points, cell with vacuum) to 3.3 min (84 atoms, 40 k-points, cell with vacuum) on 16 vCPUs, summing to 8.7 min.", "r²SCAN single point with band energies, 3 runs (cell with vacuum): from 97 s (56 atoms, 16 k-points, bands at 16 k-points) to 4.8 min (84 atoms, 40 k-points, bands at 14 k-points) on 16 vCPUs (Intel Xeon), summing to 9.0 min.", "r²SCAN single point with band energies (28 atoms, 32 k-points, bands at 1 k-point): 19 s on 4 vCPUs (AMD EPYC).", "HSE06 single point with band energies (28 atoms, 24 k-points, bands at 6 k-points): 29 s on 32 vCPUs (AMD EPYC).", "HSE06 single point, 3 runs (cell with vacuum): from 55 s (28 atoms, 9 k-points) to 8.4 min (56 atoms, 6 k-points) on 16 vCPUs (Intel Xeon), summing to 15 min.", "Together these used 15 vCPU-hours.", "These runs were for 3 cuts of its faces together."]}}